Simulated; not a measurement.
{"formula": "CoIrSi", "space_group": "Pnma", "property": "plasma frequency and Fermi velocity", "method": {"name": "r²SCAN", "program": "The DFT code and BoltzTraP2 26.3.1", "known_error": "In our tests on 28 metals, its plasma frequencies missed the measured ones by 13% in the median and were mostly too high, most of all in the magnets Fe and FeSn, at 1.7 and 2.6 times the measured."}, "notes": ["BoltzTraP2 interpolated the bands from 4257 irreducible k-points. The sums over the Fermi surface are at 300 K, without spin–orbit coupling. The plasma frequency is Drude's, unscreened. All electrons are taken to have one mean free path λ, which isn't calculated. Correlations that make electrons heavier are left out.", "These are the figures of the magnetic order that is given, and can change much with that order.", "The remaining notes are on the crystal's structure and ground state.", "r²SCAN puts the magnetic metals Cr, Fe and Co too low in energy beside many of their compounds, so one that has been made can seem unstable, most of all where that element is among its competing phases.", "r²SCAN can give a metal moments that are too large, or that the real one lacks, and can choose the wrong order."], "structure": {"cell": {"a": 5.058, "b": 3.897, "c": 7.431}, "sites": [["Co", "4c", 0.0308, 0.25, 0.2202], ["Ir", "4c", 0.1833, 0.25, 0.5614], ["Si", "4c", 0.1886, 0.25, 0.8916]], "relaxed_in": "r²SCAN", "starting_structure": "a calculated one from the Alexandria database"}, "values": {"plasma_frequency_eV": 3.42, "rms_fermi_velocity_1e5_m_per_s": 3.38, "resistivity_times_mean_free_path_1e-16_ohm_m2": 16.2, "lowest_plasma_frequency_eV": 3.11, "highest_plasma_frequency_eV": 3.79, "resistivity_times_mean_free_path_along_best_axis_1e-16_ohm_m2": 13.6, "resistivity_times_mean_free_path_along_worst_axis_1e-16_ohm_m2": 18.2, "spin_polarisation_of_current_percent": 28}, "ground_state": {"method": "r²SCAN", "program": "dft", "energy_above_hull_meV_per_atom": 33, "magnetic_order": "ferromagnetic"}, "notes_on_the_results": {"notes": ["The plasma frequency is 3.79 eV along b, 3.32 along a and 3.11 along c, with a root mean square of 3.42.", "The resistivity times λ is 13.6 × 10⁻¹⁶ Ω m² along b, 17.5 along a and 18.2 along c, with a harmonic mean of 16.2.", "The mean plasma frequency is 2.73 eV for the majority spin and 2.05 eV for the minority spin, which add in squares. In these sums the two spins have 0.19 and 0.28 states per eV and atom, with root-mean-square velocities of 4.24 and 2.63 × 10⁵ m/s. With one relaxation time, the current's spin polarisation is 28%, in favour of the majority spin."]}, "run_times": {"this_property": ["r²SCAN single point with band energies, 21 runs (12 atoms, 768 k-points, spin-polarised): from 19 s (bands at 402 k-points) to 1.8 min (bands at 473 k-points) on 16 vCPUs, summing to 14 min.", "BoltzTraP2, band interpolation and Boltzmann transport, 4 runs (12 atoms): from 7 s (14 bands, 100 irreducible k-points) to 22 s (15 bands, 1,610 irreducible k-points) on 4 vCPUs (Intel Xeon), summing to 52 s.", "BoltzTraP2, band interpolation and Boltzmann transport (12 atoms, 15 bands, 4,257 irreducible k-points): 62 s on 32 vCPUs (AMD EPYC).", "Together these used 4.4 vCPU-hours."]}}